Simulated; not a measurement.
{"formula": "SrZn", "space_group": "Pm-3m", "property": "optical response and colour of a metal", "method": {"name": "r²SCAN", "program": "dft", "known_error": "In our tests on 21 metals, its reflectance near 633 nm missed the measured one by 4 percentage points in the median, but by 19 to 28 in copper, TiN and AuAl₂, and in an earlier test by 38 in VN."}, "notes": ["The spectrum is that of independent particles, without local fields or spin–orbit coupling. The free electrons' damping isn't calculated, but taken as 0.1 eV. The transitions between bands are smeared by 0.1 eV, and their lifetimes, which would smooth peaks and dips, are left out.", "A reflectance is a flat surface's at normal incidence, and the colour is that of its mirror reflection in daylight. They and ε are means over polarisations. The film is free-standing and has that mean ε, and the sunlight is AM1.5G. The sphere is far smaller than the wavelength, and a value for a range is a mean over photon energy. The dip is the lowest clear local minimum from 390 to 750 nm, and its place is only rough.", "The lowest plasmon is taken as the first energy at which ε₁ rises through zero with an ε₂ under 2, or under 5 if that zero is sharp. The strongest peak of energy loss can lie far higher. Over 8 eV ε₁ often grazes zero, so the plasmon can be many eV wide, and another zero could have counted. Its energy hasn't been tested against measurement."], "caution": "The crystal's structure or ground state is in some doubt; see the notes after the results.", "structure": {"cell": {"a": 3.884}, "sites": [["Sr", "1a", 0, 0, 0], ["Zn", "1b", 0.5, 0.5, 0.5]], "relaxed_in": "r²SCAN", "starting_structure": "a calculated one from the Alexandria database"}, "values": {"unscreened_plasma_energy_of_free_electrons_eV": 5.07, "lowest_plasmon_eV": 9.45, "interband_onset_eV": null, "reflectance_percent": {"450 nm": 63, "550 nm": 62, "633 nm": 61, "650 nm": 60}, "permittivity_at_633_nm": {"ε1": -7.4, "ε2": 12}, "dip_in_reflectance": {"wavelength_nm": 700, "reflectance_percent": 57}, "interband_ε2": {"0.5 eV": 57, "0.75 eV": 48, "1 eV": 17, "1.25 eV": 9.6, "1.5 eV": 7.9, "2 eV": 11, "3 eV": 3.4, "5 eV": 5.0}, "plasmonic_quality_−ε1/ε2_at_633_nm": 0.62, "colour_CIELAB": {"L*": 83, "a*": 0, "b*": -1, "C*": 1}, "sunlight_absorbed_by_an_opaque_piece_percent": 31, "daylight_through_a_10_nm_film_percent": 39, "absorption_of_a_small_sphere_in_water_um2_per_um3": {"400 to 700 nm": 38, "700 to 1350 nm": 7.5}, "mean_interband_ε2_from_800_to_2500_nm": 26}, "ground_state": {"method": "r²SCAN", "program": "dft", "energy_above_hull_meV_per_atom": 39, "magnetic_order": "none"}, "notes_on_the_results": {"notes": ["With the transitions between bands, the lowest plasmon lies at 9.45 eV, where the mean ε₁ rises through zero and ε₂, with the free electrons' part, is 0.50.", "Up to 8 eV, the mean ε₂ of the transitions between bands has local peaks of 58 at 0.6 eV, 12 at 1.9 eV, 5.5 at 4.9 eV and 1.9 at 7.4 eV. It is already over 1 at 0.3 eV, the lowest energy that is looked at, so no onset is given. A clear window, in which it stays under 1 just above the plasmon, is looked for only where the plasmon lies under 5 eV.", "Between 0.5 and 5 eV, a small sphere of it in water absorbs with its most prominent peak at 3.17 eV, where its cross-section for each volume is 101 μm² per μm³ and ε is −2.9 + 3.3i. The sphere's plasmon needs ε₁ near −3.5 and a small ε₂.", "The remaining notes are on the crystal's structure and ground state.", "The crystal lies 39 meV per atom above another structure of this formula, one from the Materials Project in space group Pnma."]}, "run_times": {"this_property": ["r²SCAN single point with independent-particle optics (2 atoms, 11×11×11 k-mesh, 35 bands, k·p interpolation between the k-points): 17 s on 4 vCPUs (Intel Xeon)."]}}